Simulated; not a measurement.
{"formula": "AuTe2S", "space_group": "P-1", "property": "Mössbauer parameters", "of": {"nucleus": "197Au"}, "method": {"name": "r²SCAN+rVV10", "program": "dft", "known_error": "Those of linear gold(I) were 11 to 38% too small, and those of square-planar gold(III) up to 1.9 mm/s off, most of all where the measured one is near zero."}, "notes": ["Spin–orbit coupling is left out, which can move the gradients at and beside Au and Te. In our tests it moved some heavy elements' by next to nothing, and Bi's in Bi₂Se₃ by over half."], "values": {"sites": {"Au": {"isomer_shift_mm_per_s": null, "quadrupole_splitting_mm_per_s": -2.74, "Vzz_1e21_V_per_m2": -24.2, "asymmetry": 0.65, "Vzz_axis": "towards a neighbouring Te"}}}, "structure": {"cell": {"a": 4.105, "b": 6.654, "c": 8.613, "alpha": 106.85, "beta": 95.83, "gamma": 105.03}, "sites": [["Au", "2i", 0.1124, 0.2566, 0.0733], ["Te", "2i", 0.2982, 0.6941, 0.7063], ["Te", "2i", 0.516, 0.2215, 0.85], ["S", "2i", 0.1836, 0.2847, 0.6143]], "relaxed_in": "r²SCAN+rVV10", "starting_structure": "a calculated one from the Alexandria database"}, "ground_state": {"method": "r²SCAN+rVV10", "program": "dft", "energy_above_hull_meV_per_atom": 121, "magnetic_order": "none"}, "notes_on_the_results": {"notes": ["The parameters are for atoms at rest. Velocities are for the γ ray of 77.3 keV. The splitting has the sign of eQVzz, for the ground level's tabulated quadrupole moment Q of +547 mb (Stone, IAEA, INDC(NDS)-0833, 2021).", "At Au the isomer shift comes out as +2.05 mm/s.", "By Löwdin's projections in the DFT code, Au's d orbitals hold 9.64 electrons, and dxy + dx²−y² − (dxz + dyz)/2 − dz² is +0.15, with z along the axis of Vzz. These counts move charge from anions to cations, so they compare only between sites with like neighbours, and to about 0.03 electron. A positive imbalance makes Vzz more positive, but uneven p orbitals, which aren't counted, often outweigh it.", "The isomer shift is against a source in Pt, from the density at the nucleus by a straight line that is fitted to the measured shifts of 12 sites. It misses those by nearly a fifth of their range, so the shift isn't given as a value."]}, "run_times": {"this_property": ["r²SCAN+rVV10 single point with electric field gradients (8 atoms, 2,160 k-points): 2.9 min on 16 vCPUs (Intel Xeon).", "r²SCAN+rVV10 single point with electric field gradients on a coarser k-mesh as a check (8 atoms, 1,040 k-points): 42 s on 16 vCPUs (Intel Xeon).", "r²SCAN+rVV10 single point (8 atoms, 480 k-points): 26 s on 16 vCPUs (AMD EPYC).", "Together these used 65 vCPU-minutes."]}}